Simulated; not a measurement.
{"film": "amorphous In–Ga–Zn oxide (In:Ga:Zn = 1:4:1)", "defect": "one added H", "method": "Plane-wave PAW DFT in VASP 6.6.1, with the potentials In_d, Ga_d_GW, Zn, O and H, at 450 eV, in a periodic amorphous cell of about 72 metal atoms, made self-consistent at the one k-point (¼, ¼, ¼). Each run begins with a rough one in PBEsol, which in a charged cell gives a BRMIX warning, as it starts from neutral atoms. Every run is a single point at a structure that r²SCAN relaxed in our DFT code, in a cell that a learned potential had quenched. A defect's structure is a minimum from a search about one site. It needn't be the lowest there, nor its charge the stable one. The cell has one defect for about 100 O, and a uniform background cancels any charge. Its O are matched to the perfect film's by the least movement, which also names any vacant site, and a distance from the defect is from the nearest of that site and its H. r²SCAN and LAK are meta-GGAs, and HSE06 is a screened hybrid. A quadrupole coupling, as NMR sees it, is C_Q = eQV_zz/h, where V_zz is the largest principal value in size of the electric field gradient at the nucleus, with the atoms at rest and no spin. η is that tensor's asymmetry, from 0 to 1, and near 1 the sign of C_Q means little. Q is 2.85783 for ²H, −25.58 for ¹⁷O, 772 for ¹¹⁵In, 107 for ⁷¹Ga and 122 for ⁶⁷Zn, in mb (Pyykkö, Mol. Phys. 116, 1328, 2018), the last good to 8%. The cores are frozen, so their polarisation is left out. The atoms described are any H, any hydroxyl's O, the nearest metal to any H on metal and, where electrons are trapped, the nearby metal or pair of metals whose spheres gain most s electrons in r²SCAN. Beside an H, those must also match the metals that hold the electrons in our DFT code. If that leaves no O or no metal, the most changed one is added, which is that within 4 Å whose 1s level the defect moves most, up or down. In, Ga and Zn count as bonded to O within 2.65, 2.35 and 2.5 Å, and to H within 2.45, 2.2 and 2.25, and H to O within 1.3.", "film's_making": "The film is modelled by 8 cubic, periodic and stoichiometric cells of 174 atoms, with no surface and no hydrogen of their own. A learned potential cooled each from a melt, at 10 K/ps from 1,900 to 700 K, at no pressure. r²SCAN relaxed the cells to zero pressure, though a cube keeps a shear stress of about 1 GPa, and aged them: it put a vacancy (neutral, and +2) or a proton at each O, or a hydride beside each metal atom, relaxed, undid that and relaxed again, and kept any form that was over 0.04 eV lower with no O–O or metal–metal bond. A wider search can still find lower ones. A sputtered or ALD film isn't made so, and its structure may differ.", "known_errors": "Against PySCF's r²SCAN with all electrons in 11 small molecules, the gradients at In, Ga and Zn were on average 10 to 12% too small with the usual potentials, and 2 to 4% with semicore ones, which free the next s and p shells. With either they were about 4% too small at O, and 3% too large at H. In four cells of amorphous InGaZnO₄, semicore potentials raised In's by 10%, Ga's by 9% and Zn's by 4%. No value here is corrected for that. In five defects' cells with the usual potentials, a cutoff of 600 eV or four k-points moved an element's in r²SCAN by under 1% on average. No larger cell was tried, and no second code has repeated a film.", "lab_check": "Against seven measured couplings of Zn, Ga and O in crystalline oxides and hydroxides, r²SCAN's median miss was 20%, which misses our bar of 15%, LAK's 20% and HSE06's 18%. r²SCAN's were 20 to 26% too small at three Ga, 43% at the one Zn, and up to 17% too large at three O. With semicore potentials, which we tried afterwards, its median miss was 18%. We found none at In or H, or in a film.", "series": "Quadrupole couplings: added H atoms in amorphous In–Ga–Zn oxide (In:Ga:Zn = 1:4:1)", "cell": {"name": "cell 1, site 108", "atoms_with_no_defect": "In12 Ga48 Zn12 O102", "side_Å": 12.91, "film's_density_g/cm³": 5.53}, "charge": "+1", "hydrogen_is": "a hydroxyl", "atoms_within_4_Å_of_the_defect_or_described_below,_by_their_numbers_in_this_cell,_xyz_in_Å": "H 174: 0.00 0.00 0.00; O 138: -0.94 -0.09 0.24; O 160: 1.00 1.46 1.50; O 127: 2.25 -0.87 -0.07; Ga 47: -2.11 1.19 -0.41; In 2: -1.37 -2.19 0.81; Ga 49: 0.34 0.17 2.73; O 87: 0.08 -1.60 2.31; O 108: 0.42 -0.65 -2.80; O 75: -0.09 -2.93 -0.73; O 165: -1.11 2.81 -0.46; In 5: 1.50 -2.11 -1.70; Ga 19: 0.13 3.03 1.03; Ga 43: 3.26 0.54 -0.64; O 122: 2.42 1.51 -2.00; O 100: -2.69 0.74 -2.13; O 124: -2.66 -2.31 -0.95; O 156: -3.39 1.10 0.86; Zn 69: 0.53 3.07 -2.10; Ga 24: 1.70 0.53 -3.45; Ga 16: 2.89 1.44 2.32", "nuclei": [{"nucleus": "²H of atom 174", "is": "a hydroxyl's H", "neighbours_(and_how_many_O_each_metal_has)": "nearest O at 0.969 and 2.33 Å; its O has Ga at 1.85 Å (4 O), In at 2.22 Å (6 O)", "C_Q_MHz": {"r²SCAN": 0.286, "LAK": 0.287, "HSE06": 0.288}, "η": {"r²SCAN": 0.08, "LAK": 0.08, "HSE06": 0.08}}, {"nucleus": "¹⁷O of atom 138", "is": "a hydroxyl's O", "neighbours_(and_how_many_O_each_metal_has)": "Ga at 1.85 Å (4 O), In at 2.22 Å (6 O); H at 0.969 Å", "from_the_defect_Å": 0.97, "in_the_perfect_film": "Ga at 1.80 Å (4 O), Ga at 2.04 Å (5 O), In at 2.14 Å (6 O)", "moved_from_there_Å": 0.45, "in_the_perfect_film_in_r²SCAN": {"C_Q_MHz": 5.47, "η": 0.69}, "C_Q_MHz": {"r²SCAN": 7.14, "LAK": 6.98, "HSE06": 7.28}, "η": {"r²SCAN": 0.89, "LAK": 0.99, "HSE06": 0.86}}, {"nucleus": "⁷¹Ga of atom 49", "is": "the most changed metal within 4 Å", "neighbours": "O at 1.83, 1.84, 1.87 and 1.90 Å; nearest metal Ga at 2.87 Å", "from_the_defect_Å": 2.75, "in_the_perfect_film": "O at 1.87, 1.90, 1.92, 2.02 and 2.04 Å; nearest metal Ga at 2.96 Å", "moved_from_there_Å": 0.41, "in_the_perfect_film_in_r²SCAN": {"C_Q_MHz": -13.9, "η": 0.49}, "C_Q_MHz": {"r²SCAN": 17.2, "LAK": 17.3, "HSE06": 17.8}, "η": {"r²SCAN": 0.21, "LAK": 0.2, "HSE06": 0.2}}], "other_atoms_within_4_Å": {"columns": "the atom (and its neighbours), its distance from the defect in Å, C_Q in MHz in the perfect film in r²SCAN, the same here in r²SCAN, LAK and HSE06, and η here in r²SCAN", "rows": ["O 160 (Ga3) 2.33 4.90 4.83 4.55 4.98 0.65", "O 127 (InGa2) 2.41 4.06 3.86 3.67 3.96 0.45", "Ga 47 (4 O) 2.46 18.0 -10.5 -10.6 -11.3 0.81", "In 2 (6 O) 2.71 93 136 135 143 0.84", "O 87 (InGa2) 2.81 5.10 6.03 5.60 6.29 0.28", "O 108 (InGa2) 2.91 3.84 3.81 3.54 3.92 0.10", "O 75 (In2Ga) 3.02 4.26 4.46 4.13 4.68 0.36", "O 165 (Ga3Zn) 3.06 2.86 3.05 2.87 3.22 0.42", "In 5 (5 O) 3.10 -224 -203 -201 -212 0.51", "Ga 19 (4 O) 3.21 14.3 -14.1 -14.2 -14.6 0.95", "Ga 43 (4 O) 3.37 13.4 11.8 11.9 12.3 0.88", "O 122 (InGa2Zn) 3.49 -3.56 -3.36 -3.20 -3.48 0.65", "O 100 (Ga3) 3.51 6.56 6.55 6.13 6.78 0.10", "O 124 (InGa2) 3.65 -2.17 2.51 2.26 2.71 0.86", "O 156 (GaZn2) 3.67 5.53 5.38 5.00 5.53 0.63", "Zn 69 (5 O) 3.76 -24.1 -25.8 -26.3 -26.6 0.98", "Ga 24 (5 O) 3.88 -15.2 -16.6 -16.8 -17.2 0.64", "Ga 16 (5 O) 3.98 -19.1 -19.2 -19.4 -20.0 0.47"]}, "run_times": ["r²SCAN ground state, with core levels and field gradients, in VASP, 2 runs (174 to 175 atoms): 453 to 726 s each on 16 vCPUs (AMD EPYC, Intel Xeon).", "LAK ground state, with core levels and field gradients, in VASP (175 atoms): 953 s on 16 vCPUs (Intel Xeon).", "HSE06 ground state, with core levels and field gradients, in VASP (175 atoms): 3,379 s on 16 vCPUs (Intel Xeon)."]}